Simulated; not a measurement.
{"formula": "Sr6YMn(BO3)6", "space_group": "P-1", "property": "Bader charges", "method": {"name": "r²SCAN+U (U = 1.7 eV on Mn), with Bader's analysis of the density", "program": "our DFT code", "known_error": "In our tests on over 100 crystals, our DFT code's and VASP's mean charges of an element differed by 0.01 e in the median, and by about 0.3 e at most, in perchlorates, where our DFT code's match a calculation with all the electrons."}, "notes": ["Sites are numbered by element in the order of the structure's list, and are given only where an element's atoms differ by 0.05 e or more.", "A Bader charge is not an oxidation state: in a salt it's usually smaller, and in an alloy it also counts how the atoms share the space.", "Our own script averages the atoms' charges, and gives any maximum of the density on a bond between two like atoms of a non-metal or metalloid to those atoms.", "The remaining notes are on the crystal's structure and ground state.", "In our tests on oxides, the gap in r²SCAN with a U missed measured ones by 0.5 eV on average, and was about as often too wide as too narrow.", "r²SCAN+U can choose the wrong magnetic order, or give one to a crystal that really has none.", "With a U, an order of the d orbitals can distort a crystal far more than it really does."], "caution": "The crystal's structure or ground state is in some doubt; see the notes after the results.", "structure": {"cell": {"a": 7.629, "b": 7.636, "c": 7.786, "alpha": 104.65, "beta": 105.67, "gamma": 105.36}, "sites": [["Sr", "2i", 0.1649, 0.2639, 0.6536], ["Sr", "2i", 0.2703, 0.6494, 0.1625], ["Sr", "2i", 0.3487, 0.8311, 0.7356], ["Y", "1a", 0, 0, 0], ["Mn", "1h", 0.5, 0.5, 0.5], ["B", "2i", 0.0518, 0.3743, 0.2978], ["B", "2i", 0.2968, 0.0498, 0.3782], ["B", "2i", 0.3793, 0.2985, 0.0398], ["O", "2i", 0.0079, 0.819, 0.7219], ["O", "2i", 0.0679, 0.5524, 0.8009], ["O", "2i", 0.183, 0.2779, 0.985], ["O", "2i", 0.2015, 0.9302, 0.4527], ["O", "2i", 0.2344, 0.5003, 0.4315], ["O", "2i", 0.2786, 0.9899, 0.1892], ["O", "2i", 0.4284, 0.2346, 0.4993], ["O", "2i", 0.442, 0.1862, 0.9215], ["O", "2i", 0.4926, 0.5627, 0.7892]], "relaxed_in": "r²SCAN+U (U = 1.7 eV on Mn)", "starting_structure": "a calculated one from the Materials Cloud three-dimensional crystals database, as copied in the data set Massive Atomic Diversity"}, "values": {"mean_charges_e": {"Sr": 1.66, "Y": 2.29, "Mn": 1.88, "B": 2.39, "O": -1.58}, "charges_of_unlike_sites_e": {"O1": -1.6, "O2": -1.61, "O3": -1.59, "O4": -1.61, "O5": -1.51, "O6": -1.6, "O7": -1.51, "O8": -1.61, "O9": -1.59}, "mean_basin_volumes_Å3": {"Sr": 16.3, "Y": 12.3, "Mn": 7.9, "B": 1.5, "O": 14.8}}, "ground_state": {"method": "r²SCAN+U", "program": "our DFT code", "energy_above_hull_meV_per_atom": 0, "magnetic_order": "ferromagnetic", "kind_of_order_is_decided_in_this_method": false}, "notes_on_the_results": {"notes": ["The remaining notes are on the crystal's structure and ground state.", "The crystal's relaxation began in space group R-3 with 32 atoms in the primitive cell, and didn't keep that symmetry.", "The magnetic order is undecided, since the lowest states are too close to rank with confidence. The spins lie 7.6 Å or more apart and hardly couple, so they would be paramagnetic at all but the lowest temperatures.", "The gap depends on the order: in r²SCAN+U and on the same k-points, another state, with opposed spins and no net moment, has a gap that is 0.07 eV wider."]}, "run_times": {"this_property": ["Our DFT code, r²SCAN+U single point with Bader charges (32 atoms, 120 k-points, spin-polarised): 62 s on 16 vCPUs (AMD EPYC)."]}}